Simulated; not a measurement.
{"formula": "Co3Pt", "space_group": "Cmmm", "property": "plasma frequency and Fermi velocity", "method": {"name": "r²SCAN", "program": "The DFT code and BoltzTraP2 26.3.1", "known_error": "In our tests on 28 metals, its plasma frequencies missed the measured ones by 13% in the median and were mostly too high, most of all in the magnets Fe and FeSn, at 1.7 and 2.6 times the measured."}, "notes": ["BoltzTraP2 interpolated the bands from 686 irreducible k-points. The sums over the Fermi surface are at 300 K, without spin–orbit coupling. The plasma frequency is Drude's, unscreened. All electrons are taken to have one mean free path λ, which isn't calculated. Correlations that make electrons heavier are left out.", "These are the figures of the magnetic order that is given, and can change much with that order.", "The remaining notes are on the crystal's structure and ground state.", "r²SCAN puts the magnetic metals Cr, Fe and Co too low in energy beside many of their compounds, so one that has been made can seem unstable, most of all where that element is among its competing phases.", "r²SCAN can give a metal moments that are too large, or that the real one lacks, and can choose the wrong order."], "caution": "The crystal's structure or ground state is in some doubt; see the notes after the results.", "values": {"plasma_frequency_eV": 6.36, "rms_fermi_velocity_1e5_m_per_s": 5.19, "resistivity_times_mean_free_path_1e-16_ohm_m2": 8.05, "lowest_plasma_frequency_eV": 5.97, "highest_plasma_frequency_eV": 6.62, "resistivity_times_mean_free_path_along_best_axis_1e-16_ohm_m2": 6.81, "resistivity_times_mean_free_path_along_worst_axis_1e-16_ohm_m2": 9.32, "spin_polarisation_of_current_percent": 42}, "structure": {"cell": {"a": 5.221, "b": 7.1, "c": 2.646}, "sites": [["Co", "2a", 0, 0, 0], ["Co", "4f", 0.25, 0.25, 0.5], ["Pt", "2b", 0.5, 0, 0]], "relaxed_in": "r²SCAN", "starting_structure": "a calculated one from the Alexandria database"}, "ground_state": {"method": "r²SCAN", "program": "dft", "energy_above_hull_meV_per_atom": 96, "magnetic_order": "ferromagnetic"}, "notes_on_the_results": {"notes": ["The plasma frequency is 6.62 eV along c, 6.48 along b and 5.97 along a, with a root mean square of 6.36.", "The resistivity times λ is 6.81 × 10⁻¹⁶ Ω m² along c, 8.44 along b and 9.32 along a, with a harmonic mean of 8.05.", "The mean plasma frequency is 5.37 eV for the majority spin and 3.41 eV for the minority spin, which add in squares. In these sums the two spins have 0.12 and 0.59 states per eV and atom, with root-mean-square velocities of 10.6 and 3.06 × 10⁵ m/s. With one relaxation time, the current's spin polarisation is 42%, in favour of the majority spin.", "The remaining notes are on the crystal's structure and ground state.", "The crystal lies 96 meV per atom above another structure of this formula, one from the Materials Project in space group P6_3/mmc."]}, "run_times": {"this_property": ["r²SCAN single point with band energies, 3 runs (4 atoms, 4,394 k-points, spin-polarised): from 10 s (bands at 320 k-points) to 36 s (bands at 250 k-points) on 16 vCPUs, summing to 79 s.", "BoltzTraP2, band interpolation and Boltzmann transport, 2 runs (4 atoms, 12 bands): 21 s (250 irreducible k-points) and 25 s (686 irreducible k-points) on 4 vCPUs (Intel Xeon).", "Together these used 24 vCPU-minutes."]}}